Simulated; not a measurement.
{"formula": "CuScS2", "space_group": "Pnma", "property": "lattice thermal conductivity", "of": {"temperature_K": 300}, "method": {"name": "the phonons' Boltzmann equation with three-phonon, four-phonon and isotope scattering, and wave-like tunnelling between branches, on forces from r²SCAN", "program": "The DFT code, phono3py 4.13 and FourPhonon 1.3, with our own scripts for the force constants", "known_error": "In our test of r²SCAN near 300 K on 7 crystals with such strongly damped phonons, it was typically a factor of 1.4 from the measured value, and mostly too low."}, "notes": ["The crystal is taken as perfectly ordered, and any mixing of its elements on one kind of site, as in a solid solution, would usually lower the conductivity, and greatly if their masses differ widely.", "The conductivity is a mean over directions, for the perfect lattice as it is at 0 K, whether or not that survives to this temperature.", "The force constants were fitted to the forces in 86 randomly displaced supercells, with Born charges found by perturbation theory with r²SCAN.", "The strongest bonds set the cubic forces' share, which says little of a loosely held atom.", "The carriers' medians are weighted by the heat that each mode carries, and that of the free path needn't be the product of the other two. These medians follow whichever modes still carry the heat, so more scattering can raise them.", "Branches are counted from the lowest at each wavevector.", "The phonons' mesh has 585 wavevectors, and a listed mode's share of the heat is that of all its equivalent wavevectors together. The modes nearest Γ also stand for the longer waves that the mesh misses, so their shares, and those of the lowest frequencies, depend on the mesh.", "Tunnelling between branches is in the conductivity, and is left out of the shares of the heat and of the medians.", "An element's sites are numbered in the order in which the structure lists them.", "Wavevectors q are in the reciprocal axes of the conventional cell.", "The remaining notes are on the crystal's structure and ground state.", "r²SCAN puts Cu's and Ag's filled d levels too high, so such a compound's gap is typically 0.6 to 1.1 eV too narrow, and can close."], "caution": "Some of these results are doubtful; see the notes after them.", "values": {"conductivity_W_per_m_K": 2.1, "conductivity_by_axis_W_per_m_K": {"a": 2.1, "b": 2.4, "c": 2.0}, "isotopically_pure_conductivity_W_per_m_K": 2.1, "conductivity_in_100_nm_grains_W_per_m_K": 1.5, "conductivity_by_axis_within_one_100_nm_grain_W_per_m_K": {"a": 1.4, "b": 1.8, "c": 1.3}, "frequency_below_which_heat_is_carried_in_100_nm_grains_cm-1": {"50%": 55, "90%": 213}, "percent_of_heat_by_the_lowest_three_branches_in_100_nm_grains": 58, "lattice_thermal_diffusivity_mm2_per_s": 1.0, "isochoric_heat_capacity_MJ_per_m3_K": 2.08, "heat_carriers": {"median_free_path_nm": 34, "median_speed_km_per_s": 2.9, "median_lifetime_ps": 11, "percent_of_heat_capacity_that_carries_half_the_heat": 0.36}, "frequency_below_which_heat_is_carried_cm-1": {"50%": 44, "90%": 150}, "percent_of_heat_by_frequency_cm-1": {"0 to 50": 61, "50 to 100": 21, "100 to 150": 8, "150 to 200": 3, "200 to 250": 2, "250 to 300": 3, "over 300": 2}, "percent_of_heat_by_branch": {"1": 23, "2": 29, "3": 19, "4": 4, "5": 4, "6": 1, "7 to 48": 20}, "modes_that_carry_the_most_heat": [{"branch": 3, "at": "q = (1/5, 0, 0)", "equivalent_wavevectors": 2, "frequency_cm-1": 29, "speed_km_per_s": 5.3, "lifetime_ps": 49, "percent_of_heat": 5.3}, {"branch": 2, "at": "q = (0, 1/13, 0)", "equivalent_wavevectors": 2, "frequency_cm-1": 21, "speed_km_per_s": 3.1, "lifetime_ps": 84, "percent_of_heat": 4.5}, {"branch": 2, "at": "q = (1/5, 0, 1/9)", "equivalent_wavevectors": 4, "frequency_cm-1": 26, "speed_km_per_s": 3.1, "lifetime_ps": 59, "percent_of_heat": 4.4}, {"branch": 3, "at": "q = (0, 0, 1/9)", "equivalent_wavevectors": 2, "frequency_cm-1": 38, "speed_km_per_s": 6.1, "lifetime_ps": 23, "percent_of_heat": 4.1}, {"branch": 1, "at": "q = (1/5, 1/13, 0)", "equivalent_wavevectors": 4, "frequency_cm-1": 27, "speed_km_per_s": 3.0, "lifetime_ps": 43, "percent_of_heat": 3.3}, {"branch": 3, "at": "q = (1/5, 0, 1/9)", "equivalent_wavevectors": 4, "frequency_cm-1": 49, "speed_km_per_s": 5.6, "lifetime_ps": 12, "percent_of_heat": 3.0}, {"branch": 1, "at": "q = (1/5, 1/13, 1/9)", "equivalent_wavevectors": 8, "frequency_cm-1": 32, "speed_km_per_s": 2.8, "lifetime_ps": 25, "percent_of_heat": 3.0}, {"branch": 1, "at": "q = (1/5, 0, 0)", "equivalent_wavevectors": 2, "frequency_cm-1": 16, "speed_km_per_s": 3.0, "lifetime_ps": 68, "percent_of_heat": 2.4}], "heat_capacity_weighted_anharmonic_linewidth_percent_of_frequency": 4.3, "cubic_forces_at_classical_thermal_displacements_percent_of_harmonic": 23, "four_phonon_percent_of_heat_carrying_phonons_scattering": 15, "tunnelling_percent_of_conductivity": 12}, "structure": {"cell": {"a": 12.73, "b": 3.758, "c": 6.075}, "sites": [["Cu", "4c", 0.0506, 0.25, 0.1165], ["Sc", "4c", 0.3668, 0.25, -0.0073], ["S", "4c", 0.0413, 0.25, 0.7354], ["S", "4c", 0.212, 0.25, 0.271]], "relaxed_in": "r²SCAN", "starting_structure": "a guess, made by putting other elements into another crystal's structure, and relaxing or resizing it with learned potentials"}, "ground_state": {"method": "r²SCAN", "program": "dft", "energy_above_hull_meV_per_atom": 12, "magnetic_order": "none"}, "notes_on_the_results": {"notes": ["The conductivity would be 20% higher without four-phonon scattering, and unchanged in the relaxation-time approximation.", "Our own correction for the longest sound waves, which phono3py's mesh samples poorly, gives 15% of the conductivity.", "The grains' walls are taken to scatter every phonon. The conductivity in grains includes 0.26 W/(m K) of tunnelling, which was calculated again with the walls' scattering added to the modes' widths. The values by axis within one grain include tunnelling.", "Tunnelling isn't calculated again for the mean values without four-phonon scattering and with one isotope of each element, but is held at 0.26 W/(m K).", "By the fitted force constants, the lowest optical mode at Γ is 53 cm⁻¹, moving the atoms mostly along b, with 73% of its kinetic energy on Cu, 17% on S (12% on S1) and 10% on Sc; and the lowest mode of the waves that double the cell, at q = (1/2, 0, 0), is 37 cm⁻¹, moving the atoms mostly along b, with 50% of its kinetic energy on Cu, 29% on S (16% on S1 and 13% on S2) and 21% on Sc. Under 40 cm⁻¹ the fit can be off by tens of cm⁻¹, and can hide a weak instability. A mode can be low because its atoms are heavy, so these shares needn't show which atom is held most loosely.", "At 300 K its phonons are strongly damped. Heat then also shifts their frequencies, which is left out, and can change the value by a third or more.", "A separate calculation of its harmonic spectrum, by frozen waves, found no imaginary mode at its own wavevectors.", "The remaining notes are on the crystal's structure and ground state.", "The crystal lies 12 meV per atom above another structure of this formula, a measured one (COD 1527295) in space group P3m1."]}, "run_times": {"this_property": ["Drawing of randomly displaced supercells: 1 s on 4 vCPUs (AMD EPYC).", "r²SCAN single point, 90 runs: from 7 s (48 atoms, 10 k-points) to 73 s (80 atoms, 16 k-points) on 16 vCPUs, summing to 36 min.", "r²SCAN DFPT permittivity and Born charges with their ground state (16 atoms, 60 k-points, further k-points of its own for the field's response): 36 s on 16 vCPUs (AMD EPYC).", "phono3py and FourPhonon, phonon Boltzmann transport with three-phonon scattering and randomly sampled four-phonon processes, after a fit of force constants to given forces (16 atoms, 585 three-phonon q-points): 4.0 min on 16 vCPUs (Intel Xeon).", "Together these used 11 vCPU-hours."]}}